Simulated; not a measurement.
{"formula": "CaCr2Se4", "space_group": "P2/m", "property": "lattice thermal conductivity", "of": {"temperature_K": 600}, "method": {"name": "the phonons' Boltzmann equation with three-phonon, four-phonon and isotope scattering but none by spins, and wave-like tunnelling between branches, on forces from r²SCAN", "program": "The DFT code, phono3py 4.13 and FourPhonon 1.3, with our own scripts for the force constants", "known_error": "In our test of r²SCAN near 300 K on 44 crystals that are bonded in three dimensions, it lay typically 13% above single crystals' measured values and 50% above polycrystals', and one in ten was off by a factor of 2. None of those was a metal or a magnet, or held hydrogen."}, "notes": ["The crystal is taken as perfectly ordered, and any mixing of its elements on one kind of site, as in a solid solution, would usually lower the conductivity, and greatly if their masses differ widely.", "The conductivity is a mean over directions, for the perfect lattice as it is at 0 K, whether or not that survives to this temperature.", "The force constants were fitted to the forces in 206 randomly displaced supercells, with Born charges found by perturbation theory with PBEsol+U, on the crystal as relaxed in that, with a U of 2.8 eV on Cr.", "The forces are those of the ferromagnetic state that was calculated, at 0 K. Heat that the spins carry is left out, and so is their scattering of phonons. That scattering would lower the lattice's part, above all where the spins are disordered. In our test at 300 K, MnF₂, MnO and MnTe, and NiO and Fe₂O₃ with a U, came out at 0.7 to 1.4 times their measured conductivities, but Cr₂O₃ at 3.4 times.", "The strongest bonds set the cubic forces' share, which says little of a loosely held atom.", "The carriers' medians are weighted by the heat that each mode carries, and that of the free path needn't be the product of the other two. These medians follow whichever modes still carry the heat, so more scattering can raise them.", "The carriers' speed along a direction is only its part that way, and the figures that name no direction are of the mean.", "Branches are counted from the lowest at each wavevector.", "The phonons' mesh has 1,683 wavevectors, and a listed mode's share of the heat is that of all its equivalent wavevectors together. The modes nearest Γ also stand for the longer waves that the mesh misses, so their shares, and those of the lowest frequencies, depend on the mesh.", "Tunnelling between branches is in the conductivity, and is left out of the shares of the heat and of the medians.", "An element's sites are numbered in the order in which the structure lists them.", "The heat capacity and the diffusivity too are the vibrations' alone.", "Wavevectors q are in the reciprocal axes of the conventional cell.", "The remaining notes are on the crystal's structure and ground state.", "r²SCAN can choose the wrong magnetic order, or give one to a crystal that really has none."], "caution": "The crystal's structure or ground state is in some doubt; see the notes after the results.", "values": {"conductivity_W_per_m_K": 3.3, "conductivity_by_axis_W_per_m_K": {"a": 3.5, "b": 4.5, "c": 2.2}, "principal_conductivities_W_per_m_K": [1.9, 3.5, 4.5], "isotopically_pure_conductivity_W_per_m_K": 3.4, "conductivity_in_100_nm_grains_W_per_m_K": 2.8, "conductivity_by_axis_within_one_100_nm_grain_W_per_m_K": {"a": 2.9, "b": 3.9, "c": 1.8}, "frequency_below_which_heat_is_carried_in_100_nm_grains_cm-1": {"50%": 82, "90%": 166}, "percent_of_heat_by_the_lowest_three_branches_in_100_nm_grains": 60, "lattice_thermal_diffusivity_mm2_per_s": 1.9, "isochoric_heat_capacity_MJ_per_m3_K": 1.78, "heat_carriers": {"median_free_path_nm": 11, "median_speed_km_per_s": 2.2, "median_lifetime_ps": 5.2, "percent_of_heat_capacity_that_carries_half_the_heat": 4.1}, "heat_carriers_along_the_best_direction": {"median_speed_km_per_s": 1.8, "median_lifetime_ps": 5.1, "percent_of_heat_capacity_that_carries_half_the_heat": 2.9}, "heat_carriers_along_the_worst_direction": {"median_speed_km_per_s": 1.3, "median_lifetime_ps": 3.6, "percent_of_heat_capacity_that_carries_half_the_heat": 3.1}, "frequency_below_which_heat_is_carried_cm-1": {"50%": 75, "90%": 159}, "percent_of_heat_by_frequency_cm-1": {"0 to 20": 5, "20 to 40": 16, "40 to 60": 16, "60 to 80": 18, "80 to 100": 15, "100 to 120": 9, "120 to 140": 6, "140 to 160": 5, "160 to 180": 4, "180 to 200": 2, "over 200": 4}, "percent_of_heat_by_branch": {"1": 19, "2": 21, "3": 26, "4": 7, "5": 6, "6": 3, "7 to 21": 18}, "modes_that_carry_the_most_heat": [{"branch": 3, "at": "q = (1/11, 0, 0)", "equivalent_wavevectors": 2, "frequency_cm-1": 23, "speed_km_per_s": 4.9, "lifetime_ps": 61, "percent_of_heat": 2.4}, {"branch": 3, "at": "q = (0, 1/17, 0)", "equivalent_wavevectors": 2, "frequency_cm-1": 27, "speed_km_per_s": 5.1, "lifetime_ps": 24, "percent_of_heat": 1.1}, {"branch": 1, "at": "q = (0, 1/17, 1/9)", "equivalent_wavevectors": 4, "frequency_cm-1": 19, "speed_km_per_s": 2.6, "lifetime_ps": 48, "percent_of_heat": 1.1}, {"branch": 1, "at": "q = (1/11, 0, −1/9)", "equivalent_wavevectors": 2, "frequency_cm-1": 15, "speed_km_per_s": 2.4, "lifetime_ps": 83, "percent_of_heat": 0.9}, {"branch": 3, "at": "q = (0, 0, 1/9)", "equivalent_wavevectors": 2, "frequency_cm-1": 22, "speed_km_per_s": 3.8, "lifetime_ps": 31, "percent_of_heat": 0.9}, {"branch": 3, "at": "q = (1/11, 1/17, 0)", "equivalent_wavevectors": 4, "frequency_cm-1": 36, "speed_km_per_s": 4.9, "lifetime_ps": 11, "percent_of_heat": 0.8}, {"branch": 2, "at": "q = (1/11, 0, −1/9)", "equivalent_wavevectors": 2, "frequency_cm-1": 15, "speed_km_per_s": 2.4, "lifetime_ps": 70, "percent_of_heat": 0.7}, {"branch": 2, "at": "q = (1/11, 1/17, 0)", "equivalent_wavevectors": 4, "frequency_cm-1": 22, "speed_km_per_s": 3.3, "lifetime_ps": 20, "percent_of_heat": 0.7}], "heat_capacity_weighted_anharmonic_linewidth_percent_of_frequency": 2.3, "cubic_forces_at_classical_thermal_displacements_percent_of_harmonic": 24, "four_phonon_percent_of_heat_carrying_phonons_scattering": 11, "tunnelling_percent_of_conductivity": 6}, "structure": {"cell": {"a": 6.394, "b": 3.782, "c": 6.95, "beta": 107.52}, "sites": [["Ca", "1a", 0, 0, 0], ["Cr", "1f", 0, 0.5, 0.5], ["Cr", "1g", 0.5, 0, 0.5], ["Se", "2m", 0.2363, 0, 0.7071], ["Se", "2n", 0.2689, 0.5, 0.2911]], "relaxed_in": "r²SCAN", "starting_structure": "a calculated one, made by putting other elements into a structure from the Materials Project or the Crystallography Open Database and relaxing it with the learned potential PET-OMat"}, "ground_state": {"method": "r²SCAN", "program": "dft", "energy_above_hull_meV_per_atom": 32, "magnetic_order": "ferromagnetic", "kind_of_order_is_decided_in_this_method": false}, "notes_on_the_results": {"notes": ["The direction of the lowest principal value lies 5° from the normal to a and b.", "The conductivity would be 13% higher without four-phonon scattering, and 1% lower in the relaxation-time approximation.", "Our own correction for the longest sound waves, which phono3py's mesh samples poorly, gives 5% of the conductivity.", "The grains' walls are taken to scatter every phonon. The conductivity in grains includes 0.22 W/(m K) of tunnelling, which was calculated again with the walls' scattering added to the modes' widths. The values by axis within one grain include tunnelling.", "Tunnelling isn't calculated again for the mean values without four-phonon scattering and with one isotope of each element, but is held at 0.21 W/(m K).", "By the fitted force constants, the lowest optical mode at Γ is 89 cm⁻¹, with 66% of its kinetic energy on Se (42% on Se1 and 23% on Se2), 18% on Cr and 17% on Ca; and the lowest mode of the waves that double the cell, at q = (0, 0, 1/2), is 42 cm⁻¹, moving the atoms mostly along b, with 74% of its kinetic energy on Se (54% on Se1 and 21% on Se2) and 26% on Cr (16% on Cr1). A mode can be low because its atoms are heavy, so these shares needn't show which atom is held most loosely.", "A separate calculation of its harmonic spectrum, by frozen waves, found no imaginary mode at its own wavevectors.", "The remaining notes are on the crystal's structure and ground state.", "The magnetic order is undecided, since the lowest states are too close to rank with confidence.", "The gap depends on the order: in r²SCAN and on the same k-points, another state, with opposed spins and no net moment, has a gap that is 0.22 eV wider.", "Without a U, the gap in r²SCAN of a compound with moments on an open d shell can be several times too narrow."]}, "run_times": {"this_property": ["Drawing of randomly displaced supercells: 1 s on 4 vCPUs (AMD EPYC).", "r²SCAN single point, 182 runs (spin-polarised): from 8 s (28 atoms, 2×2×2 k-mesh) to 57 s (35 atoms, 32 k-points) on 16 vCPUs (AMD EPYC), summing to 57 min.", "r²SCAN single point, 28 runs (21 atoms, spin-polarised): from 18 s to 36 s (both of those: 12 k-points) on 4 vCPUs (AMD EPYC), summing to 12 min.", "PBEsol+U single point, 14 runs (7 atoms, spin-polarised): from 5 s (32 k-points, light settings) to 27 s (256 k-points) on 4 vCPUs (AMD EPYC), summing to 2.5 min.", "PBEsol+U search for the lowest filling of the orbitals, 2 runs (7 atoms, 16 k-points, spin-polarised, light settings): 6 to 10 s each on 4 vCPUs (AMD EPYC).", "PBEsol+U relaxation (7 atoms, 120 k-points, spin-polarised, 5 steps): 10 s on 16 vCPUs (AMD EPYC).", "PBEsol+U single point with band energies (7 atoms, 240 k-points, bands at 236 k-points, spin-polarised): 21 s on 16 vCPUs (AMD EPYC).", "PBEsol+U single point with band energies, 2 runs (7 atoms, 240 k-points, spin-polarised): 22 s (bands at 15 k-points) and 27 s (bands at 44 k-points) on 4 vCPUs (AMD EPYC).", "PBEsol+U DFPT permittivity and Born charges with their ground state (7 atoms, 240 k-points, 484-point k-mesh for the density and further k-points of its own for the field's response, spin-polarised): 2.3 min on 16 vCPUs (AMD EPYC).", "phono3py and FourPhonon, phonon Boltzmann transport with three-phonon scattering and randomly sampled four-phonon processes, after a fit of force constants to given forces (7 atoms, 1,683 three-phonon q-points): 7.5 min on 16 vCPUs (Intel Xeon).", "Together these used 19 vCPU-hours."]}}